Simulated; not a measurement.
{"formula": "Sr2Ge3O8", "space_group": "P2_1/c", "property": "elastic stiffness", "method": {"name": "r²SCAN, from the stresses under strains of about 1% with the atoms relaxed, at 0 K", "program": "dft", "known_error": "In our tests of r²SCAN on semiconductors and insulators without moments, the bulk modulus was typically 6% from the measured one (167 crystals), and the shear modulus 4%, mostly too high (57)."}, "notes": ["The constants are the independent ones, in Voigt's notation, with x along a and y in the plane of a and b.", "The first three moduli are a polycrystal's, as Hill's means of Reuss's and Voigt's bounds, and they give the sound speeds and the Debye temperature. The hydrostatic bulk modulus is a single crystal's, in the limit of zero pressure. The minimum conductivity is Cahill's estimate of what vibrations alone would carry in the same solid fully disordered, at high temperature, and isn't the crystal's.", "An elastically stable crystal can still have unstable vibrations.", "The remaining notes are on the crystal's structure and ground state.", "The gap in r²SCAN is typically 20 to 30% too narrow, by our tests."], "structure": {"cell": {"a": 12.298, "b": 4.594, "c": 14.061, "beta": 93.91}, "sites": [["Sr", "4e", 0.0892, 0.2174, 0.1002], ["Sr", "4e", 0.3567, 0.7255, 0.0277], ["Ge", "4e", 0.1358, 0.175, 0.3846], ["Ge", "4e", 0.2173, 0.6766, 0.2664], ["Ge", "4e", 0.4764, 0.6693, 0.319], ["O", "4e", 0.0077, 0.2494, 0.4206], ["O", "4e", 0.1179, 0.6917, 0.8412], ["O", "4e", 0.1765, 0.1932, 0.7715], ["O", "4e", 0.2234, 0.7287, 0.6503], ["O", "4e", 0.2323, 0.2168, 0.4781], ["O", "4e", 0.3381, 0.7263, 0.3408], ["O", "4e", 0.455, 0.249, 0.075], ["O", "4e", 0.4966, 0.2078, 0.7965]], "relaxed_in": "r²SCAN", "starting_structure": "a calculated one from the Open Quantum Materials Database"}, "values": {"bulk_modulus_GPa": 56.4, "shear_modulus_GPa": 27.3, "young_modulus_GPa": 70.4, "poisson_ratio": 0.29, "elastically_stable": true, "elastic_constants_GPa": {"C11": 94.6, "C12": 32.4, "C13": 51.0, "C22": 61.6, "C23": 50.0, "C33": 132, "C44": 38.3, "C55": 33.3, "C66": 25.5, "C15": 6.5, "C25": -11.1, "C35": -6.2, "C46": -10.0}, "density_g_per_cm3": 4.37, "hydrostatic_bulk_modulus_GPa": 51.2, "bulk_modulus_bounds_GPa": [51.2, 61.6], "shear_modulus_bounds_GPa": [24.8, 29.7], "universal_anisotropy_index": 1.2, "bulk_over_shear_modulus": 2.07, "young_moduli_along_x_y_z_GPa": [66.6, 37.0, 83.2], "linear_compressibilities_along_x_y_z_per_TPa": [5.38, 13.6, 0.5], "longitudinal_sound_speed_km_per_s": 4.61, "transverse_sound_speed_km_per_s": 2.5, "mean_sound_speed_km_per_s": 2.79, "debye_temperature_K": 335, "minimum_lattice_thermal_conductivity_W_per_m_K": 0.87}, "ground_state": {"method": "r²SCAN", "program": "dft", "energy_above_hull_meV_per_atom": 33, "magnetic_order": "none"}, "run_times": {"this_property": ["r²SCAN relaxation in a fixed cell for the elastic constants, 9 runs (52 atoms, 30 k-points): from 34 s to 3.1 min (both of those: 6 steps) on 16 vCPUs, summing to 12 min."]}}